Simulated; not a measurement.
{"material": "amorphous SiO₂/largely crystalline HfO₂ with an oxide layer of 75% Yb and 25% Ba", "family": "dipole layers between amorphous silica and largely crystalline hafnia", "design": {"dopant": "Ba", "codopant": "Yb", "share": 75}, "added_cations_1e14_per_cm2": {"Ba": 1.81, "Yb": 5.44}, "method": "Learned potentials made this structure. NEP89 quenched the two films, and PET-MAD relaxed them, and then, with every mass set to 25 u, melted the middle of the stack at 5000 K, held it at 3200 K for 4.5 ps, cooled it to 1400 K in 9 ps and then to 100 K, and relaxed it. r²SCAN in VASP at 420 eV (PAW, Γ point, dipole correction) then relaxed it for up to 12 steps, towards 0.12 eV/Å. Atoms tagged 0 stayed where the potentials put them, and those tagged 2 moved as one body. A threshold shift is the vacuum step of a blank, which is the same stack with a layer of HfO₂, less this stack's. The learned potential is poor for open 4f shells, so it melted Lu in place of Yb, and only the DFT relaxation tells the two apart. There Yb is trivalent, with its 4f electrons held in the core, so their levels are left out of the gap. Our DFT code has no PAW file of Eu, Gd or Yb with 4f in the core, so VASP calculated these cells. The undoped ones are our DFT code's.", "check_against_measurements": "This method missed its check: for six elements, differences between mean shifts were 0.32 V off, where 0.25 was allowed and predicting no change gives 0.44. That supports a large change's direction, and not its size. The other quantities are unchecked. No measured shift was compared for Ba. No measured shift was compared for Yb.", "limits": "There is no silicon channel, gate metal or fixed charge, and the layer was put at the interface by hand. The potentials have no explicit long-range electrostatics. PET-MAD's energies favour large dipoles more than r²SCAN's do, so it probably exaggerates differences between layers. The slab's free faces can set its gap. The melt's height is fixed by an assumed volume for each oxide, which the added thickness mostly repeats.", "note": "This is one small glass. Its step scatters from glass to glass by 0.6 to 1.2 V, depending on the layer, so only the mean of many is a prediction. A state's shares are of its weight inside VASP's PAW spheres, and another division would give other shares.", "zero_of_the_shifts": "The blank only adds HfO₂ to HfO₂, which should shift nothing, yet its vacuum step lies 0.26 ± 0.05 V from that of the stack with no layer, for an unknown cause. So the zero of these shifts is unsure by about that much, and those from the blank were mostly more negative than the measured ones.", "threshold_shift_of_all_cells_V": {"mean": -0.688, "standard_error": 0.084, "cells": 128, "mean_from_the_stack_with_no_layer": -0.423}, "r2SCAN": {"vacuum_step_hafnia_less_silica_eV": -2.292, "slab_gap_eV": 2.626, "highest_filled_state_shares": {"Si": 0.01, "O": 0.93, "Hf": 0.0, "Yb": 0.03, "Ba": 0.04}, "lowest_empty_state_shares": {"Si": 0.0, "O": 0.16, "Hf": 0.83, "Yb": 0.0, "Ba": 0.0}, "threshold_shift_V": 0.896, "largest_force_left_eV_per_angstrom": 0.233, "dopants": {"Ba": {"effective_coordination_number": 4.79, "oxygen_bond_angstrom": 2.684, "share_of_its_oxygens_on_Si": 0.75, "share_of_its_oxygens_on_Hf": 0.25}, "Yb": {"effective_coordination_number": 5.16, "oxygen_bond_angstrom": 2.193, "share_of_its_oxygens_on_Si": 0.5, "share_of_its_oxygens_on_Hf": 0.58}}, "Si_O_Si_bridges": 39, "oxygens_on_one_Si": 18, "O_O_bonds": 0}, "structure_from_the_learned_potentials": {"cell_angstrom": [10.5, 10.5, 29.0], "elements": "Si O O Si O O O O O O O O O O Si O O O O Si O Si O Si O O O Si O O Si O Si Si O O O O O Si O O Si Si Si Si Si O O O O O O Si Si O O O Si Si Si Si O O O O O O Si Si O O O O Hf O O Hf Hf O O Hf O O O O O Hf Hf O O Hf Hf O O Hf O O O O O Hf O O O Hf Hf Hf O O Hf O O O Hf O O O O O O O O Hf O Hf Hf Hf Hf O O O O O O O O Hf Hf Hf Hf O O O Yb Ba O O O O O Yb O Ba O O Yb O O Yb O Yb Yb", "tags": "1001111100110100100000001010110110011001000101000001100100111100111110012212212222211111122211212111212122211212122211221122112121112212122211111111111111111111111", "positions_angstrom": [[5.412, 5.454, 9.794], [6.033, 1.217, 6.203], [3.886, 8.082, 8.519], [3.606, 2.404, 13.863], [10.495, 0.866, 9.071], [2.064, 2.204, 13.665], [1.069, 6.829, 12.302], [6.908, 5.023, 10.238], [4.447, 2.524, 7.93], [1.002, 2.716, 5.166], [1.067, 1.796, 19.111], [8.721, 9.854, 10.237], [8.086, 0.843, 7.889], [1.582, 7.683, 9.702], [3.244, 1.565, 8.459], [6.092, 9.52, 7.735], [4.362, 4.353, 10.412], [9.304, 9.105, 7.938], [6.905, 5.936, 5.932], [1.547, 9.244, 5.77], [5.449, 5.414, 8.182], [9.769, 4.477, 8.399], [0.288, 3.91, 7.299], [2.596, 6.413, 5.893], [5.559, 9.9, 16.225], [10.462, 9.365, 5.491], [8.829, 7.735, 12.028], [6.982, 0.121, 6.905], [0.724, 4.624, 17.901], [4.518, 2.518, 12.424], [2.14, 1.703, 5.781], [8.274, 3.405, 11.647], [4.771, 8.215, 11.333], [4.805, 9.402, 8.706], [7.857, 9.764, 5.837], [8.585, 3.351, 9.0], [3.168, 8.343, 11.691], [8.753, 5.523, 7.709], [1.642, 5.239, 5.295], [4.579, 2.796, 10.78], [5.622, 3.816, 6.03], [9.032, 7.354, 5.874], [8.516, 5.862, 6.145], [5.644, 0.559, 15.128], [4.952, 2.414, 6.379], [9.41, 9.187, 11.557], [9.152, 8.893, 6.302], [4.192, 6.049, 5.874], [2.104, 0.169, 5.229], [2.278, 7.878, 5.188], [9.487, 4.816, 5.284], [3.316, 1.958, 10.079], [9.02, 10.165, 12.77], [5.515, 5.344, 6.546], [2.284, 7.912, 8.27], [5.198, 9.404, 10.29], [2.138, 6.531, 7.448], [2.01, 1.713, 7.417], [9.222, 10.499, 8.789], [1.986, 4.634, 16.848], [1.624, 7.983, 11.296], [7.532, 3.506, 10.211], [3.814, 0.082, 8.297], [1.738, 9.137, 7.374], [10.415, 5.035, 9.734], [4.151, 1.143, 14.811], [5.031, 6.8, 10.564], [6.171, 2.494, 10.399], [2.751, 7.46, 16.898], [0.465, 4.179, 5.708], [3.65, 2.209, 5.432], [2.712, 3.219, 17.048], [7.323, 10.187, 23.767], [2.075, 3.176, 23.785], [7.704, 5.102, 19.637], [2.075, 10.18, 23.773], [4.518, 6.673, 23.834], [8.05, 8.729, 19.814], [5.948, 3.176, 22.293], [9.762, 3.18, 23.831], [7.322, 3.183, 23.761], [0.702, 10.181, 22.301], [9.764, 6.683, 23.825], [3.059, 5.84, 17.099], [8.075, 5.796, 17.711], [4.377, 1.286, 18.03], [3.358, 9.934, 19.645], [4.669, 2.874, 16.695], [4.611, 4.796, 19.643], [2.075, 6.683, 23.783], [4.519, 3.171, 23.829], [0.704, 3.182, 22.31], [5.06, 9.809, 18.244], [9.727, 7.006, 16.097], [10.088, 4.931, 22.015], [8.091, 8.197, 16.701], [2.111, 8.428, 21.821], [8.882, 10.476, 20.182], [8.355, 1.474, 17.868], [2.478, 7.662, 15.341], [7.359, 8.43, 21.816], [10.194, 2.754, 17.978], [10.086, 8.432, 22.009], [3.524, 6.405, 19.838], [2.114, 4.933, 21.828], [8.617, 8.431, 23.398], [3.367, 1.423, 23.406], [2.89, 1.483, 19.621], [6.871, 4.457, 14.441], [7.361, 4.938, 21.812], [7.703, 1.538, 19.76], [4.518, 10.173, 23.831], [6.312, 3.309, 20.149], [9.764, 10.181, 23.824], [8.614, 1.431, 23.395], [7.358, 1.432, 21.809], [9.325, 8.558, 18.269], [3.508, 3.235, 20.095], [10.087, 1.434, 22.011], [4.831, 1.424, 22.01], [6.411, 1.876, 15.822], [7.189, 7.217, 15.159], [4.836, 4.927, 22.018], [3.367, 8.423, 23.407], [5.308, 4.314, 17.795], [2.496, 7.973, 19.741], [8.614, 4.931, 23.398], [8.68, 1.258, 15.851], [5.949, 10.177, 22.299], [6.244, 10.402, 19.935], [6.747, 8.574, 18.231], [8.385, 9.776, 15.561], [2.111, 1.436, 21.821], [4.835, 8.425, 22.016], [0.495, 3.891, 12.394], [7.324, 6.682, 23.777], [8.732, 6.734, 20.086], [0.705, 6.682, 22.306], [5.954, 6.677, 22.304], [3.37, 4.924, 23.411], [8.293, 5.289, 15.572], [6.466, 0.386, 13.762], [8.942, 3.334, 19.561], [0.859, 6.955, 20.229], [9.844, 5.409, 11.716], [4.876, 6.231, 14.396], [3.939, 8.22, 17.695], [4.185, 3.628, 14.786], [6.076, 6.196, 20.109], [0.052, 1.573, 16.332], [8.908, 2.166, 14.098], [0.278, 3.315, 14.348], [9.57, 5.348, 14.024], [0.445, 1.638, 11.332], [0.581, 9.235, 11.468], [1.426, 4.91, 15.349], [7.482, 8.914, 13.548], [5.614, 8.202, 12.693], [9.138, 3.643, 16.332], [7.09, 2.692, 13.293], [1.518, 7.82, 17.898], [10.232, 6.63, 18.423], [0.665, 6.749, 14.498]]}, "structure_after_r2SCAN": {"cell_angstrom": [10.5, 10.5, 29.0], "elements": "Si O O Si O O O O O O O O O O Si O O O O Si O Si O Si O O O Si O O Si O Si Si O O O O O Si O O Si Si Si Si Si O O O O O O Si Si O O O Si Si Si Si O O O O O O Si Si O O O O Hf O O Hf Hf O O Hf O O O O O Hf Hf O O Hf Hf O O Hf O O O O O Hf O O O Hf Hf Hf O O Hf O O O Hf O O O O O O O O Hf O Hf Hf Hf Hf O O O O O O O O Hf Hf Hf Hf O O O Yb Ba O O O O O Yb O Ba O O Yb O O Yb O Yb Yb", "tags": "1001111100110100100000001010110110011001000101000001100100111100111110012212212222211111122211212111212122211212122211221122112121112212122211111111111111111111111", "positions_angstrom": [[5.42, 5.488, 9.788], [6.033, 1.217, 6.203], [3.886, 8.082, 8.519], [3.73, 2.532, 13.813], [10.533, 0.9, 9.005], [2.179, 2.386, 13.679], [1.194, 6.952, 12.282], [6.92, 5.06, 10.236], [4.447, 2.524, 7.93], [1.002, 2.716, 5.166], [1.33, 2.193, 18.972], [8.793, 9.924, 10.23], [8.086, 0.843, 7.889], [1.606, 7.715, 9.713], [3.244, 1.565, 8.459], [6.092, 9.52, 7.735], [4.362, 4.391, 10.4], [9.304, 9.105, 7.938], [6.905, 5.936, 5.932], [1.547, 9.244, 5.77], [5.449, 5.414, 8.182], [9.769, 4.477, 8.399], [0.288, 3.91, 7.299], [2.596, 6.413, 5.893], [5.769, 10.116, 16.153], [10.462, 9.365, 5.491], [8.966, 7.863, 12.027], [6.982, 0.121, 6.905], [1.024, 4.908, 17.856], [4.594, 2.575, 12.37], [2.14, 1.703, 5.781], [8.305, 3.463, 11.62], [4.864, 8.28, 11.315], [4.805, 9.402, 8.706], [7.857, 9.764, 5.837], [8.609, 3.357, 8.99], [3.269, 8.45, 11.675], [8.753, 5.523, 7.709], [1.642, 5.239, 5.295], [4.613, 2.826, 10.731], [5.622, 3.816, 6.03], [9.032, 7.354, 5.874], [8.516, 5.862, 6.145], [5.797, 0.734, 15.017], [4.952, 2.414, 6.379], [9.541, 9.313, 11.533], [9.152, 8.893, 6.302], [4.192, 6.049, 5.874], [2.104, 0.169, 5.229], [2.278, 7.878, 5.188], [9.487, 4.816, 5.284], [3.334, 1.974, 10.075], [9.161, 10.313, 12.735], [5.515, 5.344, 6.546], [2.284, 7.912, 8.27], [5.263, 9.45, 10.262], [2.138, 6.531, 7.448], [2.01, 1.713, 7.417], [9.254, 10.529, 8.757], [2.299, 4.869, 16.829], [1.729, 8.104, 11.276], [7.548, 3.544, 10.189], [3.814, 0.082, 8.297], [1.738, 9.137, 7.374], [10.43, 5.07, 9.712], [4.291, 1.287, 14.755], [5.062, 6.834, 10.584], [6.192, 2.54, 10.315], [3.102, 7.717, 16.801], [0.465, 4.179, 5.708], [3.65, 2.209, 5.432], [3.073, 3.47, 17.05], [7.649, 10.661, 23.561], [2.401, 3.65, 23.579], [7.995, 5.525, 19.48], [2.402, 10.655, 23.567], [4.845, 7.147, 23.628], [8.421, 9.167, 19.646], [6.274, 3.65, 22.087], [10.089, 3.654, 23.625], [7.649, 3.657, 23.555], [1.029, 10.655, 22.095], [10.09, 7.157, 23.619], [3.36, 6.093, 17.143], [8.331, 6.212, 17.556], [4.801, 1.653, 17.9], [3.615, 10.397, 19.437], [5.038, 3.194, 16.553], [4.88, 5.28, 19.423], [2.401, 7.157, 23.577], [4.845, 3.645, 23.623], [1.031, 3.656, 22.104], [5.343, 10.159, 18.152], [10.01, 7.301, 15.985], [10.414, 5.405, 21.809], [8.314, 8.378, 16.632], [2.437, 8.903, 21.615], [9.17, 10.959, 19.942], [8.488, 1.88, 17.677], [2.884, 7.785, 15.222], [7.686, 8.904, 21.61], [10.403, 3.075, 17.844], [10.412, 8.906, 21.803], [3.868, 6.918, 19.819], [2.44, 5.407, 21.622], [8.944, 8.905, 23.192], [3.693, 1.898, 23.2], [3.192, 1.972, 19.351], [7.096, 4.618, 14.454], [7.687, 5.413, 21.606], [7.91, 1.972, 19.573], [4.844, 10.647, 23.625], [6.578, 3.784, 19.975], [10.09, 10.655, 23.618], [8.94, 1.905, 23.189], [7.684, 1.906, 21.603], [9.626, 8.904, 18.086], [3.806, 3.704, 19.886], [10.413, 1.908, 21.805], [5.158, 1.898, 21.804], [6.622, 2.067, 15.624], [7.41, 7.413, 15.073], [5.163, 5.401, 21.812], [3.693, 8.897, 23.201], [5.64, 4.69, 17.593], [2.801, 8.429, 19.547], [8.941, 5.405, 23.192], [8.917, 1.372, 15.77], [6.275, 10.651, 22.093], [6.518, 10.821, 19.824], [7.052, 8.958, 18.163], [8.546, 9.948, 15.462], [2.437, 1.91, 21.615], [5.161, 8.899, 21.81], [0.553, 4.025, 12.352], [7.651, 7.156, 23.571], [9.052, 7.134, 19.915], [1.032, 7.156, 22.1], [6.28, 7.151, 22.098], [3.696, 5.398, 23.205], [8.522, 5.564, 15.456], [6.582, 0.519, 13.637], [9.176, 3.712, 19.393], [1.177, 7.408, 20.049], [9.967, 5.567, 11.684], [5.078, 6.336, 14.25], [4.229, 8.534, 17.639], [4.394, 3.778, 14.665], [6.379, 6.615, 19.901], [0.245, 1.801, 16.269], [9.085, 2.36, 14.086], [0.46, 3.539, 14.325], [9.819, 5.599, 13.968], [0.412, 1.812, 11.254], [0.706, 9.369, 11.434], [1.743, 5.113, 15.319], [7.612, 9.066, 13.494], [5.753, 8.299, 12.648], [9.528, 4.036, 16.243], [7.226, 2.815, 13.325], [1.82, 8.14, 17.701], [10.569, 6.984, 18.276], [0.954, 6.945, 14.463]]}, "run_times": ["melt and quench of 2 cells with the learned potential PET-MAD, 64 runs (163 atoms): 3,443 to 9,035 s each on 4 vCPUs (AMD EPYC, Intel Xeon).", "r²SCAN relaxation in VASP, 128 runs (163 atoms): 1,469 to 5,126 s each on 16 vCPUs (AMD EPYC, Intel Xeon).", "HSE06 single point in VASP, 4 runs (163 atoms): 1,320 to 2,649 s each on 16 vCPUs (AMD EPYC, Intel Xeon)."]}